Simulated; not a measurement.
{"formula": "Gd2O3", "space_group": "Ia-3", "property": "surface energy and band edges", "of": {"face": "(1 1 1)", "termination": "3 O, with 3 O at 0.25 Å and 3 O at 0.37 Å beneath it as cut"}, "method": {"name": "r²SCAN on a slab", "program": "dft", "known_error": "Magnets with a gap are untested, and on ten faces of other crystals ionisation energies were on average 0.8 eV too low in r²SCAN and 0.4 eV off in HSE06, and up to 1.7 and 1.1 too low."}, "notes": ["The slab was started in the crystal's magnetic order, and no other was tried at the face.", "The band edges are the crystal's own, and leave out the face's states in the gap.", "The moments are sizes, for each element's outermost atoms, however deep those lie. Each is within a sphere whose radius is about 0.4 of its atom's shortest bond, so a change in that bond at the face changes the value by that alone.", "The cut breaks 11.9 Gd–O (2.29 to 2.38 Å) bonds per nm², for the two new faces together.", "The slab's atoms weren't shaken in DFT, so any distortion that orders the orbitals at the face may have been missed. In our tests with a U on six faces whose ions have a choice of orbitals, shaking lowered two surface energies, by 12 and 23%.", "The slab is bare and stoichiometric. A learned potential (PET-OMat, with Tb for Gd) chose its cut and starting positions, from which r²SCAN relaxed it, with its middle held. A reconstruction may have been missed.", "The remaining notes are on the crystal's structure and ground state.", "The gap in r²SCAN is typically 20 to 30% too narrow, by our tests.", "r²SCAN can choose the wrong magnetic order, or give one to a crystal that really has none."], "caution": "The crystal's structure or ground state is in some doubt; see the notes after the results.", "structure": {"cell": {"a": 10.801}, "sites": [["Gd", "8a", 0, 0, 0], ["Gd", "24d", 0.2814, 0, 0.25], ["O", "48e", 0.0993, 0.1408, 0.6293]], "relaxed_in": "r²SCAN", "starting_structure": "a measured one from the Crystallography Open Database", "slab": {"atoms": 240, "thickness_A": 18.7, "surface_cell": {"a": 15.28, "b": 15.28, "gamma": 60.0}}}, "values": {"surface_energy_J_per_m2": 0.98, "ionisation_energy_eV": 5.76, "electron_affinity_eV": 1.85, "gap_at_face_eV": 3.27, "filled_surface_states_above_valence_top_eV": 0.38, "empty_surface_states_below_conduction_bottom_eV": 0.25, "tensile_surface_stress_averaged_over_directions_N_per_m": 0.6, "outer_atoms_move_out_from_slab_middle_A": {"O": -0.1}, "moment_within_spheres_of_topmost_atoms_μB": {"Gd": 6.82}, "their_moment_within_spheres_in_the_crystal_μB": {"Gd": 6.85}}, "measured": ["Measured on Gd2O3 (Ia-3): electron affinity 2.5 eV."], "ground_state": {"method": "r²SCAN", "program": "dft", "energy_above_hull_meV_per_atom": 0, "magnetic_order": "ferrimagnetic", "kind_of_order_is_decided_in_this_method": false}, "notes_on_the_results": {"notes": ["HSE06 wasn't run on this slab, and so gives no band edges, but it gives the crystal a gap of 5.15 eV.", "The remaining notes are on the crystal's structure and ground state.", "The magnetic order is undecided, since the lowest states are too close to rank with confidence. Its opposed Gd moments are equal, as in an antiferromagnet, and it counts as ferrimagnetic only because no symmetry relates their sites."]}, "run_times": {"this_property": ["The learned potential PET-OMat, first guess at the structure, which DFT may not use (40 atoms): 7 s on 4 vCPUs (AMD EPYC).", "The learned potential PET-OMat, screening and relaxations of candidate slabs, 3 runs: from 82 s (at most 96 atoms, 1 face) to 4.6 min (at most 185 atoms, 5 faces) on 16 vCPUs (AMD EPYC), summing to 7.8 min.", "r²SCAN relaxation in a fixed cell, 2 runs (4 k-points, spin-polarised, cell with vacuum, 4 steps): 2.4 h (160 atoms) and 4.0 h (240 atoms) on 32 vCPUs (Intel Xeon).", "r²SCAN relaxation in a fixed cell, 2 runs (4 k-points, spin-polarised, cell with vacuum, 4 steps): 7.8 min (80 atoms) and 60 min (120 atoms) on 16 vCPUs (AMD EPYC).", "r²SCAN single point, 2 runs (4 k-points, spin-polarised, cell with vacuum): 29 min (160 atoms) and 62 min (240 atoms) on 32 vCPUs (Intel Xeon).", "r²SCAN single point, 6 runs (spin-polarised): from 43 s (40 atoms, 32 k-points) to 69 min (120 atoms, 9 k-points, cell with vacuum) on 16 vCPUs, summing to 2.2 h.", "r²SCAN single point with band energies (240 atoms, 4 k-points, bands at 14 k-points, spin-polarised, cell with vacuum): 2.8 h on 32 vCPUs (Intel Xeon).", "r²SCAN single point with band energies, 2 runs (spin-polarised): 39 s (40 atoms, 3×3×3 k-mesh, bands at 1 k-point) and 1.7 h (120 atoms, 9 k-points, bands at 14 k-points, cell with vacuum) on 16 vCPUs (AMD EPYC).", "r²SCAN single point with band energies (40 atoms, 2×2×2 k-mesh, bands at 1 k-point, spin-polarised): 1.7 min on 4 vCPUs (AMD EPYC).", "HSE06 single point (40 atoms, 2×2×2 k-mesh, spin-polarised): 13 min on 16 vCPUs (AMD EPYC).", "HSE06 single point (80 atoms, 4 k-points, spin-polarised, cell with vacuum): 3.1 h on 32 vCPUs (Intel Xeon).", "Together these used 528 vCPU-hours.", "These runs were for 2 cuts of its faces together."]}}